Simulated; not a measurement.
{"formula": "Zr6In2C", "space_group": "P4/mmm", "property": "magnetic ground state among collinear orders", "method": {"name": "r²SCAN", "program": "dft", "known_error": "On metals with no moment on V to Ni or in an f shell in our tests, it told rightly whether a magnet has a net moment or is an antiferromagnet in 4 of 7, gave moments to 7 of 18 that have no magnetic order, and made weak magnets' moments several times too large. Its competing phases and elements may have used any of our builds. Put on one zero, their energies agreed within 0.13 meV per atom in nine of ten, but about one magnetic run in fifty ended in another state."}, "notes": ["The moments are spins alone, and a site's is that within a sphere whose radius is about 0.4 of its atom's shortest bond.", "A label such as Zr1 counts that element's sites, in the structure's order."], "caution": "Some of these results are doubtful; see the notes after them.", "structure": {"cell": {"a": 4.562, "c": 8.9}, "sites": [["Zr", "2e", 0, 0.5, 0.5], ["Zr", "2f", 0, 0.5, 0], ["Zr", "2g", 0, 0, 0.2592], ["In", "2h", 0.5, 0.5, 0.2502], ["C", "1a", 0, 0, 0]], "relaxed_in": "r²SCAN", "starting_structure": "a calculated one, made by putting other elements into a structure from the Materials Project or the Crystallography Open Database and relaxing it with the learned potential PET-OMat"}, "values": {"magnetic_order": "antiferromagnetic", "kind_of_order_is_decided_in_this_method": true, "net_moment_μB_per_formula_unit": 0.0, "site_moments_μB": {"Zr1": [0.29, -0.29], "Zr2": [0.04, -0.04]}, "list_of_orders": [{"order": "the ground state's order (spins opposed in all of the Zr1–Zr1 pairs at 3.22 Å)", "energy_meV_per_magnetic_atom": -3.2}, {"order": "no moments", "energy_meV_per_magnetic_atom": 0}]}, "ground_state": {"method": "r²SCAN", "program": "dft", "energy_above_hull_meV_per_atom": 39}, "notes_on_the_results": {"notes": ["By their coarse meshes of k-points, the list's energies can be several meV off.", "Spins are opposed in all of the Zr1–Zr1 pairs at 3.23 Å and in none at 4.56 Å. The spins form alternating (100) layers, 2.3 Å apart. DFT often gives a metal weak moments that the real one lacks, so this one's may not be real.", "This is the lowest state found from 11 collinear starts. The list's distances and energies, per magnetic atom, are from rougher runs with fewer k-points, on the structure relaxed from parallel spins. With the two compared states relaxed and with the full k-points, this state lies 5.5 meV per magnetic atom below the state without moments. The atoms that count as magnetic here are 1/3 of the Zr."]}}